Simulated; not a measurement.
{"formula": "ZnPtTaO6", "space_group": "P4_2nm", "property": "relaxed structure and formation energy", "method": {"name": "r²SCAN", "program": "our DFT code", "known_error": "On oxides and halides in our tests, it missed measured formation enthalpies by 0.07 eV per atom and volumes by 1% on average. Its competing phases and elements may have used any of our builds. Put on one zero, their energies agreed within 0.13 meV per atom in nine of ten, but about one magnetic run in fifty ended in another state."}, "notes": ["A learned potential took the relaxation's first steps, and DFT finished it. No distortion of lower symmetry was looked for, except any that an order of spins or orbitals brings, so the crystal may be unstable against one.", "The values with spin–orbit coupling rest on a further run, with no atom moved and the spins started along c. All the others leave it out. In our tests on six compounds, our DFT code and VASP differed by 0.01 eV per atom on average in the coupling's effect on the formation energy.", "The hull is built from a list of measured and predicted phases of these elements, in the same method. Most of those were relaxed by a learned potential and then loosely by DFT, which in a few left the potential's cell as it was.", "In our tests the cohesive energies of 22 transition metals missed by 0.4 eV per atom on average, and a compound carries its elements' errors in proportion.", "The states at the Fermi level are averaged over about 0.1 eV.", "A label such as O1 counts that element's sites, in the structure's order.", "The formation energy is relative to hcp Zn, fcc Pt, bcc Ta and O₂ molecules.", "Our list of phases has no other structure of this formula, so none was compared.", "Without a U, r²SCAN can turn an insulating oxide or halide with moments into a metal.", "r²SCAN can give a metal moments that are too large, or that the real one lacks, and can choose the wrong order."], "caution": "Some of these results are doubtful; see the notes after them.", "values": {"formation_energy_eV_per_atom": -1.704, "energy_above_hull_meV_per_atom": 91, "cohesive_energy_eV_per_atom": 5.28, "band_gap_eV": 0.0, "states_at_fermi_level_per_eV_per_atom": 0.3, "unenhanced_sommerfeld_coefficient_mJ_per_K2_per_mol_of_atoms": 0.71, "density_g_per_cm3": 8.86, "volume_Å3_per_atom": 11.19, "magnetic_order": "ferromagnetic", "kind_of_order_is_decided_in_this_method": true, "net_moment_μB_per_formula_unit": 1.0, "formation_energy_with_spin_orbit_eV_per_atom": -1.72, "band_gap_with_spin_orbit_eV": 0.0, "states_at_fermi_level_with_spin_orbit_per_eV_per_atom": 0.55, "dimensions_of_bonding": 3, "is_polar": true, "nearest_neighbours_Å": {"Pt–O": 1.95, "Ta–O": 1.97, "Zn–O": 2.05}, "neighbours": {"Zn": "6 O (2 at 2.05, 2 at 2.07 and 2 at 2.12 Å) [ZnO₆ octahedron, angles 78 to 101°]", "Pt": "6 O (2 at 1.95, 2 at 1.97 and 2 at 1.99 Å) [PtO₆ octahedron, angles 77 to 100°]", "Ta": "6 O (2 at 1.97, 2 at 1.99 and 2 at 2.00 Å) [TaO₆ octahedron, angles 77 to 98°]", "O1": "1 Pt at 1.99 Å, 1 Ta at 2.00 Å and 1 Zn at 2.05 Å", "O2": "1 Pt at 1.97 Å, 1 Ta at 1.99 Å and 1 Zn at 2.07 Å", "O3": "1 Pt at 1.95 Å, 1 Ta at 1.97 Å and 1 Zn at 2.12 Å"}, "shortest_distances_of_other_pairs_Å": {"Zn–Ta": 3.06, "Zn–Pt": 3.08, "Pt–Ta": 3.11}, "lowest_mixture_of_other_formulas": [{"formula": "ZnTa2O6", "space_group": "Pbcn", "share_of_atoms": 0.5, "formation_energy_eV_per_atom": -2.794, "structure_is_from": "the Materials Project"}, {"formula": "PtO2", "space_group": "Pnnm", "share_of_atoms": 0.25, "formation_energy_eV_per_atom": -0.625, "structure_is_from": "the Materials Project"}, {"formula": "Zn2PtO4", "space_group": "P4_322", "share_of_atoms": 0.194, "formation_energy_eV_per_atom": -1.233, "structure_is_by_analogy": true}, {"formula": "O2", "space_group": "C2/m", "share_of_atoms": 0.056, "formation_energy_eV_per_atom": -0.028, "structure_is_from": "the Materials Project"}], "energy_above_that_mixture_meV_per_atom": 91}, "structure": {"cell": {"a": 4.664, "c": 9.258}, "sites": [["Zn", "2a", 0, 0, 0], ["Pt", "2a", 0, 0, 0.3328], ["Ta", "2a", 0, 0, 0.6691], ["O", "4c", 0.1889, 0.1889, 0.5008], ["O", "4c", 0.1982, 0.1982, 0.1735], ["O", "4c", 0.205, 0.205, 0.8243]], "relaxed_in": "r²SCAN", "before_relaxation": {"source": "a calculated one from the Alexandria database", "space_group": "P4_2nm", "cell": {"a": 4.728, "c": 9.37}, "sites": [["Zn", "2a", 0, 0, 0], ["Pt", "2a", 0, 0, 0.3323], ["Ta", "2a", 0, 0, 0.6697], ["O", "4c", 0.1875, 0.1875, 0.5011], ["O", "4c", 0.1987, 0.1987, 0.1726], ["O", "4c", 0.2049, 0.2049, 0.8225]]}}, "notes_on_the_results": {"notes": ["Through its 6 O, Zn shares edges with 1 Pt and 1 Ta, and corners with 4 Pt and 4 Ta. Through its 6 O, Pt shares edges with 1 Zn and 1 Ta, and corners with 4 Zn and 4 Ta. Through its 6 O, Ta shares edges with 1 Zn and 1 Pt, and corners with 4 Zn and 4 Pt.", "Spin–orbit coupling's change in the states at the Fermi level is so large that it may come from a sharp peak in the density of states, and is then unreliable.", "Spin–orbit coupling takes its largest spin moment from 0.28 to 0.15 μB."]}, "run_times": {"relaxation_and_ground_state": ["Our DFT code, r²SCAN single point, 7 runs (18 atoms): from 17 s (128 k-points, light settings) to 37 s (128 k-points, spin-polarised, light settings) on 4 vCPUs (AMD EPYC), summing to 3.2 min.", "Our DFT code, r²SCAN single point, 7 runs (spin-polarised): from 12 s (36 atoms, 75 k-points, light settings) to 53 s (36 atoms, 256 k-points) on 16 vCPUs (AMD EPYC), summing to 3.1 min.", "Our DFT code, r²SCAN relaxation, 3 runs (spin-polarised): from 19 s (18 atoms, 192 k-points, 5 steps) to 86 s (36 atoms, 256 k-points, 5 steps) on 16 vCPUs (AMD EPYC), summing to 2.4 min.", "Our DFT code, r²SCAN single point with band energies, 2 runs (18 atoms, 512 k-points, spin-polarised): 24 s (bands at 12 k-points) and 43 s (bands at 121 k-points) on 16 vCPUs (AMD EPYC).", "Our DFT code, r²SCAN single point with density of states (18 atoms, 128 k-points, 1,024-point k-mesh for the density of states, spin-polarised): 21 s on 16 vCPUs (AMD EPYC).", "Our DFT code, r²SCAN+SOC single point with density of states (18 atoms, 128 k-points, 1,024-point k-mesh for the density of states): 59 s on 16 vCPUs (AMD EPYC).", "Together these used 2.3 vCPU-hours."]}}